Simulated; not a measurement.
{"formula": "AgInSnTe4", "space_group": "I-4", "property": "Pockels effect", "method": {"name": "r²SCAN perturbation theory for χ⁽²⁾, the Raman tensors and the Born charges, and r²SCAN+rVV10 finite displacements for the vibrations at Γ, in a clamped cell at 0 K and at low optical frequency", "program": "The DFT code, with our own scripts for combining those by Veithen, Gonze and Ghosez's formula", "known_error": "In our tests on three crystals whose gaps in r²SCAN are under 1.5 eV, CdSe's r was 0.9 times the measured one, GaAs's 1.4 times, and CuCl's had the wrong sign."}, "notes": ["r is in Voigt's notation, with x, y and z along a, b and c. Symmetry gives the entries that aren't listed, and all change sign in the inverted crystal.", "Each largest value is over all polarisations of the light and directions of the field. The field's sense, which isn't given, is the one that makes r positive, and its parts' signs follow that.", "A field E changes the refractive index n by −n³rE/2.", "The values leave out spin–orbit coupling.", "The remaining notes are on the crystal's structure and ground state.", "r²SCAN+rVV10 puts Cu's and Ag's filled d levels too high, so such a compound's gap is typically 0.6 to 1.1 eV too narrow, and can close.", "With spin–orbit coupling a gap in r²SCAN+rVV10 is usually too narrow, so it needn't be nearer the real one than the gap without."], "values": {"largest_r_pm_per_V": 11.5, "largest_n3r_pm_per_V": 398, "largest_n3r_over_the_permittivity_along_the_field_pm_per_V": 30.3, "of_the_largest_r": {"light_polarised": "at θ = 52° from z and φ = −32° from x", "field": "at θ = 60° from z and φ = −27° from x", "electrons_part_pm_per_V": 9.34, "ions_part_pm_per_V": 2.18, "clamped_permittivity_along_the_field": 13.2, "vibrations_that_give_most": [{"frequency_cm-1": 40, "part_pm_per_V": 0.83, "kinetic_energy": "52% on Te, 33% on Ag and 13% on In"}, {"frequency_cm-1": 114, "part_pm_per_V": 0.62, "kinetic_energy": "49% on Te and 48% on Ag"}, {"frequency_cm-1": 60, "part_pm_per_V": 0.56, "kinetic_energy": "54% on Te, 27% on Sn and 12% on In"}]}, "r_pm_per_V": {"r41": -8.81, "r63": -8.2, "r51": 5.4, "r13": 4.02}, "electrons_parts_pm_per_V": {"r41": -7.23, "r63": -7.36, "r51": 3.66, "r13": 3.72}, "ions_parts_pm_per_V": {"r41": -1.58, "r63": -0.84, "r51": 1.74, "r13": 0.3}, "refractive_indices_for_light_polarised": {"across c": 3.247, "along c": 3.276}}, "structure": {"cell": {"a": 6.244, "c": 12.245}, "sites": [["Ag", "2a", 0, 0, 0], ["In", "2c", 0, 0.5, 0.25], ["Sn", "2b", 0, 0, 0.5], ["Te", "8g", 0.2207, 0.2768, 0.6371]], "relaxed_in": "r²SCAN+rVV10", "starting_structure": "a guess, made by putting other elements into another crystal's structure, and relaxing or resizing it with learned potentials"}, "ground_state": {"method": "r²SCAN+rVV10", "program": "dft", "energy_above_hull_meV_per_atom": 5, "magnetic_order": "none"}, "notes_on_the_results": {"notes": ["The electrons' response keeps r²SCAN's own gap, which is about 1.0 eV on its k-mesh, though a mesh can miss the band edges. The cell is clamped, as above its acoustic resonances, so the part that a piezoelectric strain adds is left out.", "The product n³r is largest for about the same light and field as r.", "The ratio of n³r to the clamped permittivity along the field is largest for about the same light and field as r."]}, "run_times": {"this_property": ["r²SCAN DFPT Raman tensors and χ⁽²⁾ with their ground state (7 atoms, 4×4×4 k-mesh, 9×9×9 k-mesh for the density and further k-points of its own for the field's response): 14 min on 16 vCPUs (AMD EPYC).", "r²SCAN+rVV10 finite-difference Γ-point phonons with their ground state (7 atoms, 5×5×5 k-mesh): 62 s on 16 vCPUs (AMD EPYC).", "r²SCAN DFPT permittivity and Born charges with their ground state (7 atoms, 5×5×5 k-mesh, 7×7×7 k-mesh for the density and further k-points of its own for the field's response): 99 s on 16 vCPUs (AMD EPYC).", "Together these used 4.4 vCPU-hours."]}}